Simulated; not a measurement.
{"formula": "Ba2Ag5Zn4", "space_group": "C2/m", "property": "optical response and colour of a metal", "method": {"name": "r²SCAN", "program": "dft", "known_error": "In our tests on 21 metals, its reflectance near 633 nm missed the measured one by 4 percentage points in the median, but by 19 to 28 in copper, TiN and AuAl₂, and in an earlier test by 38 in VN."}, "notes": ["The spectrum is that of independent particles, without local fields or spin–orbit coupling. The free electrons' damping isn't calculated, but taken as 0.1 eV. The transitions between bands are smeared by 0.1 eV, and their lifetimes, which would smooth peaks and dips, are left out.", "A reflectance is a flat surface's at normal incidence, and the colour is that of its mirror reflection in daylight. They and ε are means over polarisations. The film is free-standing and has that mean ε, and the sunlight is AM1.5G. The sphere is far smaller than the wavelength, and a value for a range is a mean over photon energy.", "r²SCAN puts the filled d bands of Ag too high, so any transitions from them begin too low, in a true metal by some tenths of an eV.", "The lowest plasmon is taken as the first energy at which ε₁ rises through zero with an ε₂ under 2, or under 5 if that zero is sharp. The strongest peak of energy loss can lie far higher."], "structure": {"cell": {"a": 13.375, "b": 5.842, "c": 8.438, "beta": 128.48}, "sites": [["Ba", "4i", 0.282, 0, 0.7186], ["Ag", "2a", 0, 0, 0], ["Ag", "8j", 0.0462, 0.2447, 0.7554], ["Zn", "4i", 0.2266, 0, 0.0669], ["Zn", "4i", 0.3858, 0, 0.4364]], "relaxed_in": "r²SCAN", "starting_structure": "a calculated one from the Alexandria database"}, "values": {"unscreened_plasma_energy_of_free_electrons_eV": 3.29, "least_unscreened_plasma_energy_over_polarisations_eV": 2.67, "polarisation_of_plasmon_and_onset": "in the direction in which the crystal conducts best", "lowest_plasmon_eV": 7.76, "interband_onset_eV": null, "reflectance_percent": {"450 nm": 60, "550 nm": 64, "633 nm": 67, "650 nm": 68}, "permittivity_at_633_nm": {"ε1": -10, "ε2": 14}, "interband_ε2": {"0.5 eV": 92, "0.75 eV": 52, "1 eV": 37, "1.25 eV": 28, "1.5 eV": 22, "2 eV": 14, "3 eV": 6.2, "5 eV": 3.6}, "plasmonic_quality_−ε1/ε2_at_633_nm": 0.71, "colour_CIELAB": {"L*": 84, "a*": 0, "b*": 4, "C*": 4}, "sunlight_absorbed_by_an_opaque_piece_percent": 33, "daylight_through_a_10_nm_film_percent": 33, "width_of_hyperbolic_range_eV": 0.0, "absorption_of_a_small_sphere_in_water_um2_per_um3": {"400 to 700 nm": 28, "700 to 1350 nm": 4.4}, "mean_interband_ε2_from_800_to_2500_nm": 42}, "ground_state": {"method": "r²SCAN", "program": "dft", "energy_above_hull_meV_per_atom": 79, "magnetic_order": "none"}, "notes_on_the_results": {"notes": ["The free electrons' plasma energy is 3.29 eV (4.0 at 55° from c, 3.0 along b and 2.7 at 17° from a). The plasmon is given for light polarised in the direction in which the crystal conducts best. With the transitions between bands, the lowest plasmon lies at 7.76 eV, where that polarisation's ε₁ rises through zero and ε₂, with the free electrons' part, is 1.4.", "For light polarised in the direction in which the crystal conducts best, the ε₂ of the transitions between bands is already over 1 at 0.3 eV, the lowest energy that is looked at, so no onset is given. A clear window, in which it stays under 1 just above the plasmon, is looked for only where the plasmon lies under 5 eV.", "At 633 nm, by axis, ε is −13 + 8.5i at 61° from a, −9.2 + 15i along b and −8.5 + 19i at 22° from c. Depending on the polarisation, the reflectance runs from 63 to 76%, a contrast of 13 points.", "The absorption of a small sphere of it in water has no strong, clear peak between 0.5 and 5 eV, but rises to 103 μm² per μm³ by 5 eV. The sphere's plasmon needs ε₁ near −3.5 and a small ε₂.", "From 0.42 eV to 1.31 eV, ε₁ is negative for one polarisation and positive for another, and that is the widest of several such stretches. But to count as hyperbolic it has to be larger in size than ε₂ in both, and no such range is 0.05 eV wide. Within that stretch it comes nearest at 0.55 eV, where ε is −108 + 137i at 59° from c and 6.3 + 56i at 20° from a."]}, "run_times": {"this_property": ["r²SCAN single point with independent-particle optics (11 atoms, 240 k-points, 165 bands, k·p interpolation between the k-points): 94 s on 16 vCPUs (Intel Xeon)."]}}